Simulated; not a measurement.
{"formula": "Ir5In6", "space_group": "Immm", "property": "relaxed structure and formation energy", "method": {"name": "r²SCAN", "program": "our DFT code", "known_error": "On alloys and other crystals with few anions or none in our tests, it missed measured formation enthalpies by 0.05 eV per atom and volumes by 1.5% on average. Its competing phases and elements may have used any of our builds. Put on one zero, their energies agreed within 0.13 meV per atom in nine of ten, but about one magnetic run in fifty ended in another state."}, "notes": ["A learned potential took the relaxation's first steps, and DFT finished it. No distortion of lower symmetry was looked for, except any that an order of spins or orbitals brings, so the crystal may be unstable against one.", "The values with spin–orbit coupling rest on a further run, with no atom moved. All the others leave it out. In our tests on six compounds, our DFT code and VASP differed by 0.01 eV per atom on average in the coupling's effect on the formation energy.", "The hull is built from a list of measured and predicted phases of these elements, in the same method. Most of those were relaxed by a learned potential and then loosely by DFT, which in a few left the potential's cell as it was.", "In our tests the cohesive energies of 22 transition metals missed by 0.4 eV per atom on average, and a compound carries its elements' errors in proportion.", "The states at the Fermi level are averaged over about 0.1 eV.", "A label such as Ir1 counts that element's sites, in the structure's order.", "The formation energy is relative to fcc Ir and tetragonal In.", "Our list of phases has no other structure of this formula, so none was compared."], "values": {"formation_energy_eV_per_atom": -0.189, "energy_above_hull_meV_per_atom": 41, "cohesive_energy_eV_per_atom": 4.74, "band_gap_eV": 0.0, "states_at_fermi_level_per_eV_per_atom": 0.33, "unenhanced_sommerfeld_coefficient_mJ_per_K2_per_mol_of_atoms": 0.77, "density_g_per_cm3": 13.93, "volume_Å3_per_atom": 17.88, "magnetic_order": "none", "formation_energy_with_spin_orbit_eV_per_atom": -0.166, "band_gap_with_spin_orbit_eV": 0.0, "states_at_fermi_level_with_spin_orbit_per_eV_per_atom": 0.34, "dimensions_of_bonding": 3, "is_polar": false, "nearest_neighbours_Å": {"Ir–In": 2.75}, "neighbours": {"Ir1": "8 In (4 at 2.75 and 4 at 2.82 Å) and 4 Ir at 3.20 Å [distorted cuboctahedron]", "Ir2": "8 In (4 at 2.75, 2 at 2.78 and 2 at 2.79 Å) and 4 Ir (2 at 3.13 and 2 at 3.24 Å) [distorted anticuboctahedron]", "Ir3": "8 In (2 at 2.78, 4 at 2.80 and 2 at 2.84 Å) and 6 Ir (2 at 3.13, 2 at 3.20 and 2 at 3.24 Å)", "In1": "6 Ir (4 at 2.78 and 2 at 2.82 Å) and 5 In (1 at 2.95 and 4 at 3.20 Å)", "In2": "7 Ir at 2.75 to 2.84 Å and 4 In (1 at 3.03, 2 at 3.20 and 1 at 3.22 Å)"}, "lowest_mixture_of_other_formulas": [{"formula": "IrIn2", "space_group": "Fm-3m", "share_of_atoms": 0.818, "formation_energy_eV_per_atom": -0.282, "structure_is_from": "Alexandria"}, {"formula": "Ir", "share_of_atoms": 0.182}], "energy_above_that_mixture_meV_per_atom": 41}, "structure": {"cell": {"a": 4.578, "b": 6.254, "c": 13.741}, "sites": [["Ir", "2a", 0, 0, 0], ["Ir", "4i", 0, 0, 0.3288], ["Ir", "4j", 0.5, 0, 0.1624], ["In", "4h", 0, 0.236, 0.5], ["In", "8l", 0, 0.2575, 0.1626]], "relaxed_in": "r²SCAN", "before_relaxation": {"source": "a guess, made by putting other elements into a known structure and scaling its cell", "space_group": "Immm", "cell": {"a": 4.616, "b": 6.336, "c": 13.826}, "sites": [["Ir", "2a", 0, 0, 0], ["Ir", "4i", 0, 0, 0.3294], ["Ir", "4j", 0.5, 0, 0.1626], ["In", "4h", 0, 0.2387, 0.5], ["In", "8l", 0, 0.2561, 0.1634]]}}, "notes_on_the_results": {"notes": ["No lower state came from starting with parallel spins."]}, "run_times": {"relaxation_and_ground_state": ["The learned potential PET-MAD, first guess at the structure, which DFT may not use (11 atoms): 13 s on 4 vCPUs (AMD EPYC).", "Our DFT code, r²SCAN single point, 5 runs (11 atoms): from 12 s (200 k-points, light settings) to 27 s (480 k-points) on 4 vCPUs (AMD EPYC), summing to 96 s.", "Our DFT code, r²SCAN relaxation, 2 runs (11 atoms): 11 s (192 k-points, 5 steps) and 12 s (480 k-points, 3 steps) on 16 vCPUs (AMD EPYC).", "Our DFT code, r²SCAN single point with band energies (11 atoms, 240 k-points, bands at 220 k-points): 17 s on 16 vCPUs (AMD EPYC).", "Our DFT code, r²SCAN single point with density of states (11 atoms, 135 k-points, 1,080-point k-mesh for the density of states): 11 s on 16 vCPUs (AMD EPYC).", "Our DFT code, r²SCAN+SOC single point with density of states (11 atoms, 135 k-points, 1,080-point k-mesh for the density of states): 32 s on 16 vCPUs (AMD EPYC).", "Together these used 29 vCPU-minutes."]}}